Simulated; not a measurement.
{"formula": "C8HCsN4O2", "space_group": "P-1", "property": "electronic permittivity and Born charges", "method": {"name": "HSE06 perturbation theory, with the ions held, on the structure from r²SCAN+rVV10", "program": "dft", "known_error": "In our tests of HSE06 on 19 crystals without moments, the electronic permittivity was typically 2% from the measured one, and at worst 35% too low, but no tested crystal was molecular or hydrogen-bonded."}, "notes": ["The indices and the reflectance, at normal incidence, hold well below the gap and above the vibrations, and the polarisability is by Clausius and Mossotti's relation. A single permittivity is a mean over directions, and the single index and the reflectance follow from the mean electronic permittivity. The principal indices are listed lowest first, and the birefringence is their spread.", "Tensors have x along a and y in the plane of a and b, and a Born tensor is that of the atom at its site's listed position, with a row for each direction of the field. An element's sites are numbered in the structure's order.", "The structure's stability wasn't tested in HSE06.", "The remaining notes are on the crystal's structure and ground state.", "The gap in r²SCAN+rVV10 is typically 20 to 30% too narrow, by our tests."], "structure": {"cell": {"a": 5.764, "b": 9.14, "c": 9.447, "alpha": 111.22, "beta": 89.5, "gamma": 101.67}, "sites": [["Cs", "2i", 0.1181, 0.2827, 0.0066], ["C", "2i", 0.2065, 0.3638, 0.456], ["C", "2i", 0.2571, 0.9293, 0.5864], ["C", "2i", 0.2931, 0.7377, 0.3568], ["C", "2i", 0.3514, 0.4683, 0.719], ["C", "2i", 0.3652, 0.3637, 0.5685], ["C", "2i", 0.4191, 0.0887, 0.2519], ["C", "2i", 0.446, 0.8552, 0.6095], ["C", "2i", 0.4753, 0.7378, 0.4712], ["O", "2i", 0.1843, 0.0422, 0.678], ["O", "2i", 0.2601, 0.6543, 0.2225], ["N", "2i", 0.0792, 0.3617, 0.3605], ["N", "2i", 0.171, 0.8529, 0.435], ["N", "2i", 0.3044, 0.0368, 0.1374], ["N", "2i", 0.3302, 0.5544, 0.8413], ["H", "2i", 0.0409, 0.8867, 0.3871]], "relaxed_in": "r²SCAN+rVV10", "starting_structure": "a measured one from the Crystallography Open Database"}, "values": {"electronic_permittivity": 2.95, "refractive_index": 1.72, "principal_refractive_indices": [1.445, 1.743, 1.928], "birefringence": 0.483, "reflectance_below_the_gap": 0.07, "electronic_polarisability_Å3_per_formula_unit": 21.3, "electronic_permittivity_tensor": [[3.09, -0.66, -0.09], [-0.66, 2.63, 0.39], [-0.09, 0.39, 3.12]], "born_charges_e": [{"site": "Cs", "mean": 1.48, "tensor": [[1.27, -0.01, -0.01], [-0.01, 1.27, 0.2], [0.11, 0.07, 1.89]]}, {"site": "C1", "mean": 0.52, "tensor": [[1.02, -0.18, 0.96], [-0.43, 0.47, -0.73], [0.16, -0.11, 0.07]]}, {"site": "C2", "mean": 2.07, "tensor": [[3.03, -1.53, 0.02], [-1.69, 1.81, 0.39], [-0.41, 0.58, 1.36]]}, {"site": "C3", "mean": 1.57, "tensor": [[1.51, -0.64, 0.03], [-0.73, 1.09, 0.55], [-0.29, 0.64, 2.1]]}, {"site": "C4", "mean": 0.71, "tensor": [[0.25, -0.19, -0.7], [-0.04, 0.45, 0.71], [-0.28, 0.45, 1.42]]}, {"site": "C5", "mean": -0.91, "tensor": [[-1.24, 0.79, 0.16], [0.98, -0.87, -0.22], [0.75, -0.63, -0.62]]}, {"site": "C6", "mean": 0.56, "tensor": [[0.25, 0.12, 0.32], [0.25, 0.18, 0.2], [0.64, -0.05, 1.26]]}, {"site": "C7", "mean": -1.29, "tensor": [[-1.63, 1.09, 0.76], [0.93, -1.02, -0.85], [0.19, -0.43, -1.21]]}, {"site": "C8", "mean": 0.91, "tensor": [[0.88, -0.99, -1.74], [-0.87, 1.12, 1.34], [-1.18, 0.91, 0.73]]}, {"site": "O1", "mean": -1.65, "tensor": [[-2.09, 1.29, 0.77], [1.16, -1.65, -0.74], [0.54, -0.59, -1.21]]}, {"site": "O2", "mean": -1.09, "tensor": [[-0.83, 0.16, -0.34], [0.15, -0.73, -0.23], [-0.19, -0.23, -1.71]]}, {"site": "N1", "mean": -0.7, "tensor": [[-0.95, 0.09, -0.44], [0.26, -0.66, 0.39], [0.06, 0.03, -0.49]]}, {"site": "N2", "mean": -1.29, "tensor": [[-1.54, 0.45, -0.46], [0.65, -0.94, -0.08], [0.1, -0.38, -1.39]]}, {"site": "N3", "mean": -0.76, "tensor": [[-0.55, -0.05, -0.14], [-0.11, -0.61, -0.18], [-0.4, -0.04, -1.13]]}, {"site": "N4", "mean": -0.87, "tensor": [[-0.71, 0.11, 0.43], [0.07, -0.64, -0.42], [0.17, -0.16, -1.26]]}, {"site": "H", "mean": 0.75, "tensor": [[1.35, -0.5, 0.38], [-0.6, 0.73, -0.32], [0.03, -0.07, 0.17]]}]}, "ground_state": {"method": "r²SCAN+rVV10", "program": "dft", "energy_above_hull_meV_per_atom": 283, "magnetic_order": "none"}, "run_times": {"this_property": ["HSE06 single point (32 atoms, 12 k-points): 30 s on 16 vCPUs (Intel Xeon).", "HSE06 DFPT permittivity and Born charges with their ground state (32 atoms, 12 k-points, further k-points of its own for the field's response): 78 s on 32 vCPUs (AMD EPYC).", "Together these used 50 vCPU-minutes."]}}